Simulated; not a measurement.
{"formula": "V4O7F5", "space_group": "P1", "property": "Bader charges", "method": {"name": "r²SCAN+U (U = 1 eV on V), with Bader's analysis of the density", "program": "our DFT code", "known_error": "In our tests on over 100 crystals, our DFT code's and VASP's mean charges of an element differed by 0.01 e in the median, and by about 0.3 e at most, in perchlorates, where our DFT code's match a calculation with all the electrons."}, "notes": ["Sites are numbered by element in the order of the structure's list, and are given only where an element's atoms differ by 0.05 e or more.", "A Bader charge is not an oxidation state: in a salt it's usually smaller, and in an alloy it also counts how the atoms share the space.", "Our own script averages the atoms' charges, and gives any maximum of the density on a bond between two like atoms of a non-metal or metalloid to those atoms.", "The remaining notes are on the crystal's structure and ground state.", "r²SCAN+U can choose the wrong magnetic order, or give one to a crystal that really has none.", "A U can give moments to a compound with one d electron that really has none, as it does the metal SrVO₃, and VO₂, whose ions really pair."], "caution": "The crystal's structure or ground state is in some doubt; see the notes after the results.", "values": {"mean_charges_e": {"V": 2.39, "O": -0.87, "F": -0.7}, "charges_of_unlike_sites_e": {"V1": 2.43, "V2": 2.31, "V3": 2.41, "V4": 2.4, "O1": -0.88, "O2": -0.9, "O3": -0.87, "O4": -0.79, "O5": -0.91, "O6": -0.89, "O7": -0.83}, "mean_basin_volumes_Å3": {"V": 6.5, "O": 14.4, "F": 13.6}}, "structure": {"cell": {"a": 5.186, "b": 5.2, "c": 8.892, "alpha": 105.43, "beta": 90.92, "gamma": 119.62}, "sites": [["V", "1a", 0, 0, 0], ["V", "1a", 0.1694, 0.4792, 0.7597], ["V", "1a", 0.4871, 0.9895, 0.4956], ["V", "1a", 0.7583, 0.4908, 0.2599], ["O", "1a", 0.1111, 0.7479, 0.9415], ["O", "1a", 0.1046, 0.7447, 0.3668], ["O", "1a", 0.1527, 0.232, 0.8924], ["O", "1a", 0.6039, 0.7534, 0.4329], ["O", "1a", 0.6355, 0.2365, 0.3873], ["O", "1a", 0.8116, 0.2662, 0.6783], ["O", "1a", 0.8042, 0.2651, 0.1125], ["F", "1a", 0.2792, 0.7938, 0.6567], ["F", "1a", 0.2887, 0.2522, 0.1841], ["F", "1a", 0.3189, 0.2859, 0.609], ["F", "1a", 0.6209, 0.7589, 0.8707], ["F", "1a", 0.7494, 0.7547, 0.1523]], "relaxed_in": "r²SCAN+U (U = 1 eV on V)", "starting_structure": "a calculated one from the Materials Project"}, "ground_state": {"method": "r²SCAN+U", "program": "our DFT code", "energy_above_hull_meV_per_atom": 11, "magnetic_order": "antiferromagnetic"}, "notes_on_the_results": {"notes": ["The remaining notes are on the crystal's structure and ground state.", "Started from a learned potential's guess instead, DFT relaxes the crystal into another form, with space group P1 and 12.17 Å³ per atom, which is 5 meV per atom lower."]}, "run_times": {"this_property": ["Our DFT code, r²SCAN+U single point with Bader charges (32 atoms, 96 k-points, spin-polarised): 99 s on 16 vCPUs (AMD EPYC)."]}}